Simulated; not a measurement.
{"formula": "Bi4Pd6O19", "space_group": "I23", "property": "relaxed structure and formation energy", "method": {"name": "r²SCAN", "program": "dft", "known_error": "On oxides and halides in our tests, it missed measured formation enthalpies by 0.07 eV per atom and volumes by 1% on average. Its competing phases and elements may have used any of our builds. Put on one zero, their energies agreed within 0.13 meV per atom in nine of ten, but about one magnetic run in fifty ended in another state."}, "notes": ["A learned potential took the relaxation's first steps, and DFT finished it. No distortion of lower symmetry was looked for, except any that an order of spins or orbitals brings, so the crystal may be unstable against one.", "The values with spin–orbit coupling rest on a further run, with no atom moved. All the others leave it out. In our tests on four compounds of Pb, formation energies lay 0.12 eV per atom below measured enthalpies on average without the coupling, and 0.03 below with it.", "The hull is built from a list of measured and predicted phases of these elements, in the same method. Most of those were relaxed by a learned potential and then loosely by DFT, which in a few left the potential's cell as it was.", "In our tests the cohesive energies of 22 transition metals missed by 0.4 eV per atom on average, and a compound carries its elements' errors in proportion.", "Without spin–orbit coupling, which lowers free atoms of Tl, Pb, Bi and Po, the cohesive energy is too high.", "The states at the Fermi level are averaged over about 0.1 eV.", "A label such as O1 counts that element's sites, in the structure's order.", "Our list of phases has no other structure of this formula, so none was compared."], "structure": {"cell": {"a": 8.88}, "sites": [["Bi", "8c", 0.1588, 0.1588, 0.1588], ["Pd", "12e", 0.159, 0.5, 0], ["O", "2a", 0, 0, 0], ["O", "12d", 0.336, 0, 0], ["O", "24f", 0.0321, 0.2837, 0.6774]], "relaxed_in": "r²SCAN", "before_relaxation": {"source": "a calculated one from the Alexandria database", "space_group": "I23", "cell": {"a": 8.986}, "sites": [["Bi", "8c", 0.1588, 0.1588, 0.1588], ["Pd", "12e", 0.159, 0.5, 0], ["O", "2a", 0, 0, 0], ["O", "12d", 0.3343, 0, 0], ["O", "24f", 0.0334, 0.2831, 0.679]]}}, "values": {"formation_energy_eV_per_atom": -0.707, "energy_above_hull_meV_per_atom": 78, "cohesive_energy_eV_per_atom": 3.73, "band_gap_eV": 0.0, "states_at_fermi_level_per_eV_per_atom": 0.49, "unenhanced_sommerfeld_coefficient_mJ_per_K2_per_mol_of_atoms": 1.15, "density_g_per_cm3": 8.44, "volume_Å3_per_atom": 12.07, "magnetic_order": "none", "formation_energy_with_spin_orbit_eV_per_atom": -0.641, "band_gap_with_spin_orbit_eV": 0.0, "states_at_fermi_level_with_spin_orbit_per_eV_per_atom": 0.47, "dimensions_of_bonding": 3, "is_polar": false, "nearest_neighbours_Å": {"Pd–O": 1.95, "Bi–O": 2.44}, "neighbours": {"Bi": "10 O at 2.44 to 2.80 Å", "Pd": "6 O (4 at 1.95 and 2 at 2.03 Å) [PdO₆ octahedron, angles 79 to 111°]", "O1": "4 Bi at 2.44 Å", "O2": "2 Pd at 2.03 Å (88° apart) and 2 Bi at 2.54 Å", "O3": "2 Pd at 1.95 Å (118° apart) and 2 Bi at 2.49 and 2.80 Å"}, "shortest_distances_of_other_pairs_Å": {"Pd–Pd": 2.82, "Bi–Pd": 3.34, "Bi–Bi": 3.99}, "lowest_mixture_of_other_formulas": [{"formula": "Bi3Pd3O11", "space_group": "Pn-3", "share_of_atoms": 0.782, "formation_energy_eV_per_atom": -0.884, "structure_is_by_analogy": true}, {"formula": "PdO2", "space_group": "Pnnm", "share_of_atoms": 0.207, "formation_energy_eV_per_atom": -0.449, "structure_is_by_analogy": true}, {"formula": "O2", "space_group": "C2/m", "share_of_atoms": 0.011, "formation_energy_eV_per_atom": -0.028, "structure_is_from": "the Materials Project"}], "energy_above_that_mixture_meV_per_atom": 78}, "notes_on_the_results": {"notes": ["Through its 10 O, Bi shares faces with 3 Pd, edges with 3 Bi and 3 Pd, and corners with 6 Bi and 3 Pd. Through its 6 O, Pd shares faces with 2 Bi, edges with 2 Bi and 1 Pd, and corners with 2 Bi and 4 Pd (Pd–O–Pd 118°).", "The formation energy is relative to rhombohedral Bi, fcc Pd (ferromagnetic in r²SCAN, unlike the real metal; the moments lower that metal by about 10 meV per Pd atom) and O₂ molecules.", "No lower state came from starting with parallel or opposed spins.", "Its Fermi level lies about 0.2 eV below a gap of about 1.3 eV, with 2 holes between them for every 29 atoms."]}, "run_times": {"relaxation_and_ground_state": ["The learned potential PET-MAD, first guess at the structure, which DFT may not use (29 atoms): 18 s on 4 vCPUs (AMD EPYC).", "r²SCAN single point, 5 runs (29 atoms): from 23 s (4×4×4 k-mesh, light settings) to 47 s (4×4×4 k-mesh, spin-polarised, light settings) on 4 vCPUs (Intel Xeon), summing to 2.9 min.", "r²SCAN single point, 6 runs: from 17 s (29 atoms, 256 k-points) to 51 s (58 atoms, 32 k-points, spin-polarised, light settings) on 16 vCPUs (Intel Xeon), summing to 2.9 min.", "r²SCAN relaxation (29 atoms, 5×5×5 k-mesh, 6 steps): 20 s on 16 vCPUs (Intel Xeon).", "r²SCAN single point with band energies (29 atoms, 5×5×5 k-mesh, bands at 59 k-points): 29 s on 16 vCPUs (Intel Xeon).", "r²SCAN single point with density of states (29 atoms, 4×4×4 k-mesh, 8×8×8 k-mesh for the density of states): 19 s on 16 vCPUs (Intel Xeon).", "r²SCAN+SOC single point with density of states (29 atoms, 4×4×4 k-mesh, 8×8×8 k-mesh for the density of states): 92 s on 16 vCPUs (Intel Xeon).", "Together these used 1.7 vCPU-hours."]}}